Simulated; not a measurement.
{"formula": "BaAl2Te4", "space_group": "I4/m", "property": "Bader charges", "method": {"name": "r²SCAN+rVV10, with Bader's analysis of the density", "program": "our DFT code", "known_error": "In our tests on over 100 crystals, our DFT code's and VASP's mean charges of an element differed by 0.01 e in the median, and by about 0.3 e at most, in perchlorates, where our DFT code's match a calculation with all the electrons."}, "notes": ["A Bader charge is not an oxidation state: in a salt it's usually smaller, and in an alloy it also counts how the atoms share the space.", "Our own script averages the atoms' charges, and gives any maximum of the density on a bond between two like atoms of a non-metal or metalloid to those atoms.", "The values leave out spin–orbit coupling.", "The remaining notes are on the crystal's structure and ground state.", "The crystal lies 70 meV per atom above another structure of this formula, a measured one (COD 1536649) in space group P4/nbm.", "The gap in r²SCAN+rVV10 is typically 20 to 30% too narrow, by our tests.", "With spin–orbit coupling a gap in r²SCAN+rVV10 is usually too narrow, so it needn't be nearer the real one than the gap without."], "values": {"mean_charges_e": {"Ba": 1.53, "Al": 2.0, "Te": -1.38}, "mean_basin_volumes_Å3": {"Ba": 32.5, "Al": 8.0, "Te": 48.4}}, "structure": {"cell": {"a": 8.665, "c": 6.443}, "sites": [["Ba", "2a", 0, 0, 0], ["Al", "4d", 0, 0.5, 0.25], ["Te", "8h", 0.1951, 0.3609, 0]], "relaxed_in": "r²SCAN+rVV10", "starting_structure": "a calculated one from the Alexandria database"}, "ground_state": {"method": "r²SCAN+rVV10", "program": "our DFT code", "energy_above_hull_meV_per_atom": 70, "magnetic_order": "none"}, "run_times": {"this_property": ["Our DFT code, r²SCAN+rVV10 single point with Bader charges (7 atoms, 192 k-points): 23 s on 4 vCPUs (Intel Xeon)."]}}